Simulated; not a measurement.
{"formula": "NiSO4·H2O", "space_group": "C2/c", "property": "refractive index and optical absorption", "method": {"name": "r²SCAN+U by independent particles, moved to HSE06's gap, without excitons, local fields, phonons or spin–orbit coupling", "program": "dft", "known_error": "We have no test on magnets, and in our tests on 54 other crystals with direct gaps over 1.2 eV, it missed the refractive index measured below the gap by 3% on average."}, "notes": ["In a magnet one shift for all transitions is crude, and those within an ion's own shell, which colour many such crystals, are missing.", "The onsets share the error of HSE06's gap. In our tests on 44 magnetic insulators of 3d metals, HSE06 missed the measured gap, mostly an edge of absorption, by 0.7 eV on average, and was usually too wide.", "The remaining notes are on the crystal's structure and ground state.", "In our tests on oxides of divalent Mn or Ni, the gap in r²SCAN with a U was mostly too narrow, by up to 1.8 eV.", "r²SCAN+U can choose the wrong magnetic order, or give one to a crystal that really has none."], "values": {"refractive_index_at_long_wavelengths": 1.66, "electronic_permittivity": 2.74, "refractive_index_at_589_nm": 1.67, "refractive_index_at_589_nm_by_polarisation": {"at 51° from c": 1.64, "along b": 1.66, "at 24° from a": 1.7}, "birefringence_at_long_wavelengths": 0.059, "birefringence_at_589_nm": 0.061, "abbe_number": 67, "onset_of_direct_absorption_at_1_per_μm_eV": 5.82, "onset_above_band_gap_eV": 0.16, "onset_of_direct_absorption_at_10_per_μm_eV": 6.44, "direct_absorption_at_589_nm_per_μm": 0, "efficiency_of_an_ideal_solar_cell_0.5_μm_thick_by_direct_absorption_percent": 0.0}, "structure": {"cell": {"a": 6.762, "b": 7.694, "c": 7.409, "beta": 116.81}, "sites": [["Ni", "4c", 0.25, 0.25, 0], ["H", "8f", 0.0872, 0.0454, 0.7038], ["S", "4e", 0, 0.4107, 0.25], ["O", "4e", 0, 0.8793, 0.25], ["O", "8f", 0.0162, 0.302, 0.0943], ["O", "8f", 0.2009, 0.4766, 0.8424]], "relaxed_in": "r²SCAN+U (U = 2.4 eV on Ni)", "starting_structure": "a measured one from the Crystallography Open Database"}, "ground_state": {"method": "r²SCAN+U", "program": "dft", "energy_above_hull_meV_per_atom": 0, "magnetic_order": "antiferromagnetic"}, "notes_on_the_results": {"notes": ["Every transition is moved up by 1.31 eV, which makes the least direct gap 5.67 eV, as in HSE06. That is also its band gap, to within 0.02 eV.", "The transition across r²SCAN+U's least direct gap is forbidden or nearly so: its Kane energy 2|p|²/m is under 0.01 eV. No transition at that point up to 3.0 eV higher has a mean Kane energy of 1 eV.", "Some polarisation reaches 1 per μm at 5.74 eV, and at 5.89 eV all of them do, a spread of 0.15 eV.", "Up to 13 eV, the mean ε₂, smoothed, has peaks of 1.6 at 6.7 eV and 3.3 at 11.6 eV."]}, "run_times": {"this_property": ["HSE06 single point with band energies (36 atoms, 20 k-points, bands at 5 k-points, spin-polarised): 6.2 min on 16 vCPUs (Intel Xeon).", "r²SCAN+U single point with independent-particle optics, 2 runs (36 atoms, 120 k-points, spin-polarised): 32 s (1 k-point for the optics, 74 empty bands) and 15 min (106 empty bands) on 16 vCPUs (AMD EPYC).", "Together these used 5.8 vCPU-hours."]}}